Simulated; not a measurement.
{"formula": "CaPtGe", "space_group": "Pnma", "property": "band gap", "method": {"name": "HSE06, without phonons or spin–orbit coupling", "program": "dft", "known_error": "In our tests HSE06 closed several narrow gaps, of up to 0.3 eV, and an optical one of 0.75 eV. A zero can also be false where the real crystal has a lower symmetry."}, "caution": "The crystal's structure or ground state is in some doubt; see the notes after the results.", "values": {"band_gap_eV": 0.0, "band_gap_with_spin_orbit_eV": null}, "structure": {"cell": {"a": 7.178, "b": 4.418, "c": 7.42}, "sites": [["Ca", "4c", 0.0068, 0.25, 0.1966], ["Pt", "4c", 0.3022, 0.25, 0.9079], ["Ge", "4c", 0.1807, 0.25, 0.5828]], "relaxed_in": "r²SCAN", "starting_structure": "a measured one from the Crystallography Open Database"}, "ground_state": {"method": "r²SCAN", "program": "dft", "energy_above_hull_meV_per_atom": 0, "band_gap_eV": 0.0, "band_gap_with_spin_orbit_eV": 0.0, "magnetic_order": "none"}, "notes_on_the_results": {"notes": ["HSE06 with spin–orbit coupling wasn't run, since so plain a metal would have no gap with it either.", "The remaining notes are on the crystal's structure and ground state.", "Learned potentials relaxed some other structures of this formula and put them higher, and DFT didn't calculate them, so one may still be lower."]}, "run_times": {"this_property": ["HSE06 single point with band energies (12 atoms, 72 k-points, bands at 6 k-points): 2.1 min on 16 vCPUs (AMD EPYC)."]}}